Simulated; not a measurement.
{"formula": "Bi12O16F5", "space_group": "P-1", "property": "magnetic ground state among collinear orders", "method": {"name": "r²SCAN", "program": "dft", "known_error": "On insulators without a U in our tests, it told rightly whether a magnet has a net moment or is an antiferromagnet in 124 of 135, missed measured ordered moments by 0.4 μB on average, and gave an order to 9 of 22 that really have none. Its competing phases and elements may have used any of our builds. Put on one zero, their energies agreed within 0.13 meV per atom in nine of ten, but about one magnetic run in fifty ended in another state."}, "notes": ["The moments are spins alone, and a site's is that within a sphere whose radius is about 0.4 of its atom's shortest bond.", "A label such as Bi2 counts that element's sites, in the structure's order.", "The values with spin–orbit coupling rest on a further run, with no atom moved and the spins started along c. All the others leave it out."], "caution": "Some of these results are doubtful; see the notes after them.", "values": {"magnetic_order": "ferromagnetic", "kind_of_order_is_decided_in_this_method": false, "net_moment_μB_per_formula_unit": 1.0, "magnetisation_T": 0.022, "site_moments_μB": {"Bi2": 0.12, "O2": 0.08, "O12": 0.12, "O6": 0.09, "O3": 0.05, "O5": 0.2, "O11": 0.16, "O4": 0.09}, "with_spin_orbit": {"sizes_of_spin_moments_μB": {"O": {"from": 0.0, "to": 0.2}}, "net_spin_moment_μB_per_formula_unit": 1.0}, "without_it_on_the_same_k_points": {"sizes_of_spin_moments_μB": {"O": {"from": 0.0, "to": 0.2}}, "net_spin_moment_μB_per_formula_unit": 1.0}, "list_of_orders_from_another_structure_or_filling": [{"order": "spins opposed in all of the O–O pairs at 3.24 Å, none at 8.50 Å and all at 12.72 Å", "energy_meV_per_magnetic_atom": -1.7}, {"order": "spins opposed in all of the O–O pairs at 3.24 Å, none at 8.50 Å and none at 12.72 Å", "energy_meV_per_magnetic_atom": -1.6}, {"order": "spins opposed in all of the O–O pairs at 3.24 Å, all at 8.50 Å and all at 12.72 Å", "energy_meV_per_magnetic_atom": -1.6}, {"order": "parallel spins", "energy_meV_per_magnetic_atom": 0}]}, "structure": {"cell": {"a": 7.685, "b": 10.444, "c": 13.393, "alpha": 79.19, "beta": 84.46, "gamma": 85.98}, "sites": [["Bi", "2i", 0.0307, 0.4332, 0.8697], ["Bi", "2i", 0.0773, 0.2597, 0.6372], ["Bi", "2i", 0.1219, 0.052, 0.3802], ["Bi", "2i", 0.1832, 0.8996, 0.1383], ["Bi", "2i", 0.2157, 0.4367, 0.3913], ["Bi", "2i", 0.2425, 0.737, 0.8854], ["Bi", "2i", 0.2594, 0.2737, 0.1103], ["Bi", "2i", 0.2927, 0.5721, 0.6332], ["Bi", "2i", 0.319, 0.1037, 0.862], ["Bi", "2i", 0.3711, 0.9468, 0.6176], ["Bi", "2i", 0.4211, 0.7491, 0.3704], ["Bi", "2i", 0.4593, 0.59, 0.1188], ["O", "2i", 0.0083, 0.635, 0.9359], ["O", "2i", 0.0491, 0.2057, 0.8083], ["O", "2i", 0.0771, 0.4492, 0.6951], ["O", "2i", 0.0962, 0.0637, 0.5527], ["O", "2i", 0.1358, 0.6167, 0.4451], ["O", "2i", 0.1743, 0.8672, 0.3133], ["O", "2i", 0.2237, 0.4599, 0.1647], ["O", "2i", 0.2305, 0.7265, 0.0632], ["O", "2i", 0.2672, 0.5788, 0.7968], ["O", "2i", 0.2895, 0.2679, 0.9481], ["O", "2i", 0.3007, 0.3784, 0.5429], ["O", "2i", 0.327, 0.1411, 0.6841], ["O", "2i", 0.3845, 0.9589, 0.4465], ["O", "2i", 0.4423, 0.5403, 0.328], ["O", "2i", 0.451, 0.7879, 0.2], ["O", "2i", 0.4866, 0.6275, 0.9407], ["F", "1a", 0, 0, 0], ["F", "1d", 0.5, 0, 0], ["F", "2i", 0.0178, 0.9176, 0.7871], ["F", "2i", 0.1233, 0.7771, 0.6182], ["F", "2i", 0.4574, 0.2519, 0.3735], ["F", "2i", 0.4778, 0.0776, 0.2163]], "relaxed_in": "r²SCAN", "starting_structure": "a calculated one from the Materials Project"}, "ground_state": {"method": "r²SCAN", "program": "dft", "energy_above_hull_meV_per_atom": 44}, "notes_on_the_results": {"notes": ["By their coarse meshes of k-points, the list's energies can be several meV off.", "The runs in the list of orders had another structure, spin state or filling of the orbitals than the ground state, so their energies don't measure the coupling of its spins.", "The crystal's relaxation began in space group C2 with 33 atoms in the primitive cell, and didn't keep that symmetry.", "The magnetic order is undecided, since the lowest states are too close to rank with confidence. One of them has opposed spins and no net moment, and the values are for another.", "This is the lowest state found from 19 collinear starts. The list's distances and energies, per magnetic atom, are from rougher runs with fewer k-points, on one structure from earlier in the search, far from the final one. With the two compared states relaxed and with the full k-points, the best other state (spins opposed in 3/4 of the pairs at 3.24 Å, 1/4 at 8.50 Å and none at 12.72 Å) lies 0.3 meV per magnetic atom higher. The gap depends on the order: in r²SCAN and on the same k-points, another state, with opposed spins and no net moment, has a gap that is 0.06 eV wider. The list leaves out further states, from +0.1 up. The atoms that count as magnetic here are 1/12 of the Bi and 19% of the O.", "Parallel spins gain 105 meV per magnetic atom by a distortion that changes the crystal's symmetry, to which an opposed order led, and the comparison allows for that.", "The ground state's band edges weren't searched for again with spin–orbit coupling, so its gap with that may be too wide.", "In r²SCAN, a gap as narrow as this crystal's is often half the real one, or less."]}}